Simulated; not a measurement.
{"formula": "HfFe3Zn9", "space_group": "C2/m", "property": "magnetic ground state among collinear orders", "method": {"name": "r²SCAN", "program": "dft", "known_error": "On metals of V to Ni other than oxides and halides in our tests, it told rightly whether a magnet has a net moment or is an antiferromagnet in 82 of 96, made strong magnets' net moments 14% too large on average, and gave moments to 13 of 22 that have no magnetic order. Its competing phases and elements may have used any of our builds. Put on one zero, their energies agreed within 0.13 meV per atom in nine of ten, but about one magnetic run in fifty ended in another state."}, "notes": ["The moments are spins alone, and a site's is that within a sphere whose radius is about 0.4 of its atom's shortest bond.", "A label such as Fe1 counts that element's sites, in the structure's order.", "The values with spin–orbit coupling rest on a further run, with no atom moved and the spins started along c. All the others leave it out.", "Moments that are too large can reverse the polarisation's sign, as they do in iron.", "r²SCAN puts the magnetic metals Cr, Fe and Co too low in energy beside many of their compounds, so one that has been made can seem unstable, most of all where that element is among its competing phases.", "In our tests r²SCAN made most magnetic metals' net moments too large, a few by over half. A weak moment can be several times too large, and even a large one may not be real."], "caution": "Some of these results are doubtful; see the notes after them.", "values": {"magnetic_order": "ferrimagnetic", "kind_of_order_is_decided_in_this_method": true, "net_moment_μB_per_formula_unit": 2.48, "magnetisation_T": 0.16, "site_moments_μB": {"Fe1": -2.63, "Fe2": 2.64}, "spin_polarisation_at_fermi_level_percent": -18, "with_spin_orbit": {"sizes_of_spin_moments_μB": {"Fe": 2.63}, "net_spin_moment_μB_per_formula_unit": 2.45}, "without_it_on_the_same_k_points": {"sizes_of_spin_moments_μB": {"Fe": 2.63}, "net_spin_moment_μB_per_formula_unit": 2.45}, "list_of_orders": [{"order": "the ground state's order (spins opposed in none of the Fe2–Fe2 pairs at 2.51 Å, all of the Fe1–Fe2 pairs at 4.28 Å and none of the Fe2–Fe2 pairs at 6.03 Å)", "energy_meV_per_magnetic_atom": -77}, {"order": "spins opposed in none of the Fe2–Fe2 pairs at 2.51 Å, half of the Fe1–Fe2 pairs at 4.28 Å and all of the Fe2–Fe2 pairs at 6.03 Å", "energy_meV_per_magnetic_atom": -41}, {"order": "spins opposed in none of the Fe2–Fe2 pairs at 2.51 Å, half of the Fe1–Fe2 pairs at 4.28 Å and none of the Fe2–Fe2 pairs at 6.03 Å", "energy_meV_per_magnetic_atom": -30}, {"order": "parallel spins", "energy_meV_per_magnetic_atom": 0}, {"order": "spins opposed in all of the Fe2–Fe2 pairs at 2.51 Å, all of the Fe1–Fe2 pairs at 4.28 Å and none of the Fe2–Fe2 pairs at 6.03 Å", "energy_meV_per_magnetic_atom": 74}]}, "structure": {"cell": {"a": 5.03, "b": 12.085, "c": 6.501, "beta": 111.71}, "sites": [["Hf", "2a", 0, 0, 0], ["Fe", "2c", 0, 0, 0.5], ["Fe", "4e", 0.25, 0.25, 0], ["Zn", "2d", 0, 0.5, 0.5], ["Zn", "8j", 0.1089, 0.3911, 0.216], ["Zn", "8j", 0.1572, 0.1716, 0.3388]], "relaxed_in": "r²SCAN", "starting_structure": "a calculated one from the Alexandria database"}, "ground_state": {"method": "r²SCAN", "program": "dft", "energy_above_hull_meV_per_atom": 73}, "notes_on_the_results": {"notes": ["By their coarse meshes of k-points, the list's energies can be several meV off.", "The polarisation is averaged over about 0.1 eV, and is negative since it favours the minority spin.", "Spins are parallel out to 2.52 Å, and opposed in all of the Fe1–Fe2 pairs at 4.27 Å and in all at 4.93 Å.", "This is the lowest state found from 13 collinear starts. The list's distances and energies, per Fe, are from rougher runs with fewer k-points, on the structure relaxed from parallel spins. With the two compared states relaxed and with the full k-points, this state lies 81 meV per Fe below parallel spins. The list leaves out further states, from +10.2 up."]}}